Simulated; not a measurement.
{"formula": "HfPt9Sn2", "space_group": "P4/mmm", "property": "orbital make-up of the electronic states", "method": {"name": "r²SCAN, with Löwdin's projections of the states", "program": "our DFT code", "known_error": "In our tests on 61 crystals, our DFT code and VASP agreed within 0.05 eV on a centre and 1 point on a share nine times in ten, but another choice of orbitals often changes a share by 10 to 60% of itself, and typically moves a centre by 0.1 eV, or by 0.3 for an early metal's d and 0.7 for a metal's p."}, "notes": ["Our DFT code projects the states on free atoms' orbitals, made orthogonal by Löwdin's method, and our own script averages over energy, so counts and shares are approximate.", "A shell's centre is the mean energy of the middle 80% of its filled states, over all its element's atoms, and its marks are the means around their 10% and 90% points. Its count includes its share of the bonds, so a formally empty shell has one too.", "Energies are from the Fermi level, and states are counted down to −12 eV, or −17 for Hf 5d, Sn 5s and Sn 5p. A shell may have gaps between its marks, so its centre is a mean and needn't be a level. Weight in a distant band can pull a mark far out, and the centre too.", "Densities of states are of both spins, and are converged to about 5%, except beside narrow peaks and in dips. Those at the Fermi level are averaged over about 0.1 eV, so beside a steep edge they take in its tail.", "The rest of the states lies in shells that aren't named, such as most elements' outer s, or in no orbital, as between the atoms. Most metals' empty p shells aren't projected on, so their neighbours' counts and shares take in part of that weight.", "These states are calculated without spin–orbit coupling, which would split Hf 5d, Pt 5d and Sn 5p."], "structure": {"cell": {"a": 4.016, "c": 12.085}, "sites": [["Hf", "1a", 0, 0, 0], ["Pt", "1c", 0.5, 0.5, 0], ["Pt", "2e", 0, 0.5, 0.5], ["Pt", "2h", 0.5, 0.5, 0.3325], ["Pt", "4i", 0, 0.5, 0.1627], ["Sn", "2g", 0, 0, 0.3332]], "relaxed_in": "r²SCAN", "starting_structure": "a calculated one from the Alexandria database"}, "values": {"filled_shells": {"Hf 5d": {"electrons_per_atom": 2.9, "centre_eV": -4.06, "lower_mark_eV": -6.6, "upper_mark_eV": -1.6}, "Pt 5d": {"electrons_per_atom": 9.0, "centre_eV": -3.6, "lower_mark_eV": -6.0, "upper_mark_eV": -1.3}, "Sn 5s": {"electrons_per_atom": 1.4, "centre_eV": -8.34, "lower_mark_eV": -10.9, "upper_mark_eV": -1.6}, "Sn 5p": {"electrons_per_atom": 2.5, "centre_eV": -5.44, "lower_mark_eV": -7.9, "upper_mark_eV": -2.1}}, "states_at_the_fermi_level_per_eV_per_atom": 0.27, "mean_states_per_eV_per_atom_in_ranges_from_the_fermi_level": {"−1.5 to 0 eV": 0.59, "−0.3 to 0 eV": 0.36, "0 to 0.3 eV": 0.14, "0 to 1.5 eV": 0.39}, "shares_at_the_fermi_level_percent": {"Pt 5d": 92, "Sn 5p": 5, "Hf 5d": 1, "the rest": 2}, "states_at_the_fermi_level_per_eV_per_atom_of_its_element": {"Hf 5d": 0.023, "Pt 5d": 0.33, "Sn 5s": 0.002, "Sn 5p": 0.088}}, "ground_state": {"method": "r²SCAN", "program": "our DFT code", "energy_above_hull_meV_per_atom": 0, "magnetic_order": "none"}, "notes_on_the_results": {"notes": ["Within 1.5 eV of the Fermi level the density of states, per eV and atom and averaged over about 0.1 eV, is highest (1.22) at the lower end of that range. Within 1.5 eV of the Fermi level it is lowest (0.097) at +0.25 eV."]}, "run_times": {"this_property": ["Our DFT code, r²SCAN single point with density of states (12 atoms, 243 k-points, 1,536-point k-mesh for the density of states): 27 s on 16 vCPUs (AMD EPYC)."]}}